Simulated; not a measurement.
{"formula": "BaPt2InGa", "space_group": "P4/nmm", "property": "optical response and colour of a metal", "method": {"name": "r²SCAN", "program": "dft", "known_error": "In our tests on 21 metals, its reflectance near 633 nm missed the measured one by 4 percentage points in the median, but by 19 to 28 in copper, TiN and AuAl₂, and in an earlier test by 38 in VN."}, "notes": ["The spectrum is that of independent particles, without local fields or spin–orbit coupling. The free electrons' damping isn't calculated, but taken as 0.1 eV. The transitions between bands are smeared by 0.1 eV, and their lifetimes, which would smooth peaks and dips, are left out.", "A reflectance is a flat surface's at normal incidence, and the colour is that of its mirror reflection in daylight. They and ε are means over polarisations. The film is free-standing and has that mean ε, and the sunlight is AM1.5G. The sphere is far smaller than the wavelength, and a value for a range is a mean over photon energy. The dip is the lowest clear local minimum from 390 to 750 nm, and its place is only rough.", "The lowest plasmon is taken as the first energy at which ε₁ rises through zero with an ε₂ under 2, or under 5 if that zero is sharp. The strongest peak of energy loss can lie far higher. Over 8 eV ε₁ often grazes zero, so the plasmon can be many eV wide, and another zero could have counted. Its energy hasn't been tested against measurement."], "structure": {"origin_choice": 2, "cell": {"a": 4.595, "c": 10.652}, "sites": [["Ba", "2c", 0.25, 0.25, 0.2341], ["Pt", "2a", 0.75, 0.25, 0], ["Pt", "2c", 0.25, 0.25, 0.648], ["In", "2b", 0.75, 0.25, 0.5], ["Ga", "2c", 0.25, 0.25, 0.8906]], "relaxed_in": "r²SCAN", "starting_structure": "a calculated one from the Open Quantum Materials Database"}, "values": {"unscreened_plasma_energy_of_free_electrons_eV": 4.77, "least_unscreened_plasma_energy_over_polarisations_eV": 3.41, "polarisation_of_plasmon_and_onset": "across c", "lowest_plasmon_eV": 11.63, "interband_onset_eV": null, "reflectance_percent": {"450 nm": 41, "550 nm": 60, "633 nm": 64, "650 nm": 64}, "permittivity_at_633_nm": {"ε1": -9.3, "ε2": 15}, "dip_in_reflectance": {"wavelength_nm": 440, "reflectance_percent": 39}, "interband_ε2": {"0.5 eV": 58, "0.75 eV": 45, "1 eV": 29, "1.25 eV": 23, "1.5 eV": 21, "2 eV": 14, "3 eV": 8.9, "5 eV": 5.6}, "plasmonic_quality_−ε1/ε2_at_633_nm": 0.63, "colour_CIELAB": {"L*": 82, "a*": -1, "b*": 16, "C*": 16}, "sunlight_absorbed_by_an_opaque_piece_percent": 37, "daylight_through_a_10_nm_film_percent": 36, "width_of_hyperbolic_range_eV": 0.0, "absorption_of_a_small_sphere_in_water_um2_per_um3": {"400 to 700 nm": 26, "700 to 1350 nm": 5.7}, "mean_interband_ε2_from_800_to_2500_nm": 34}, "ground_state": {"method": "r²SCAN", "program": "dft", "energy_above_hull_meV_per_atom": 2, "magnetic_order": "none"}, "notes_on_the_results": {"notes": ["The free electrons' plasma energy is 4.77 eV (5.3 across c and 3.4 along c). The plasmon is given for light polarised across c, where the crystal conducts best. That polarisation's ε₁ first rises through zero at 5.58 eV, but with an ε₂ of 4.3 that is too damped to count as a plasmon. With such a loss a zero counts only if its width is under a fifth of its energy, and this one's width is 3.59 eV. The lowest zero that is sharp, or has little loss, is the plasmon at 11.63 eV.", "For light polarised across c, the ε₂ of the transitions between bands is already over 1 at 0.3 eV, the lowest energy that is looked at, so no onset is given. A clear window, in which it stays under 1 just above the plasmon, is looked for only where the plasmon lies under 5 eV.", "At 633 nm, by axis, ε is −6.8 + 15i across c and −14 + 14i along c. Depending on the polarisation, it reflects 60% across c and 73% along c, a contrast of 13 points.", "Between 0.5 and 5 eV, a small sphere of it in water absorbs with its most prominent peak at 2.64 eV, where its cross-section for each volume is 42 μm² per μm³ and ε is −2.8 + 4.4i for the polarisation that absorbs most. By 5 eV that cross-section has risen further, to 72. The sphere's plasmon needs ε₁ near −3.5 and a small ε₂.", "From 3.56 eV to 4.65 eV, ε₁ is negative for one polarisation and positive for another, and that is the widest of several such stretches. But to count as hyperbolic it has to be larger in size than ε₂ in both, and no such range is 0.05 eV wide. Within that stretch it comes nearest at 3.82 eV, where ε is −1.7 + 6.2i across c and 1.5 + 5.4i along c."]}, "run_times": {"this_property": ["r²SCAN single point with independent-particle optics (10 atoms, 256 k-points, 128-point k-mesh for the optics, 170 bands, k·p interpolation between the k-points): 1.7 min on 4 vCPUs (AMD EPYC)."]}}